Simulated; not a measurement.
{"formula": "LuBi(BO3)2", "space_group": "R-3", "property": "elastic stiffness", "method": {"name": "r²SCAN, from the stresses under strains of about 1% with the atoms relaxed, at 0 K", "program": "dft", "known_error": "In our tests of r²SCAN on semiconductors and insulators without moments, the bulk modulus was typically 6% from the measured one (167 crystals), and the shear modulus 4%, mostly too high (57)."}, "notes": ["The constants are the independent ones, in Voigt's notation, with x along a and y in the plane of a and b.", "The first three moduli are a polycrystal's, as Hill's means of Reuss's and Voigt's bounds, and they give the sound speeds and the Debye temperature. The hydrostatic bulk modulus is a single crystal's, in the limit of zero pressure. The minimum conductivity is Cahill's estimate of what vibrations alone would carry in the same solid fully disordered, at high temperature, and isn't the crystal's.", "An elastically stable crystal can still have unstable vibrations.", "The values leave out spin–orbit coupling.", "The remaining notes are on the crystal's structure and ground state.", "With spin–orbit coupling a gap in r²SCAN is usually too narrow, so it needn't be nearer the real one than the gap without."], "values": {"bulk_modulus_GPa": 144, "shear_modulus_GPa": 57.7, "young_modulus_GPa": 153, "poisson_ratio": 0.32, "elastically_stable": true, "elastic_constants_GPa": {"C11": 268, "C12": 117, "C13": 109, "C33": 154, "C44": 61.7, "C14": 28.0, "C15": -4.8}, "density_g_per_cm3": 6.88, "hydrostatic_bulk_modulus_GPa": 138, "bulk_modulus_bounds_GPa": [138, 151], "shear_modulus_bounds_GPa": [51.8, 63.6], "universal_anisotropy_index": 1.2, "bulk_over_shear_modulus": 2.5, "young_moduli_along_x_y_z_GPa": [163, 163, 92.3], "linear_compressibilities_along_x_y_z_per_TPa": [1.27, 1.27, 4.71], "longitudinal_sound_speed_km_per_s": 5.67, "transverse_sound_speed_km_per_s": 2.9, "mean_sound_speed_km_per_s": 3.24, "debye_temperature_K": 421, "minimum_lattice_thermal_conductivity_W_per_m_K": 1.2}, "structure": {"cell": {"a": 5.025, "c": 16.617}, "sites": [["Lu", "3a", 0, 0, 0], ["Bi", "3b", 0, 0, 0.5], ["B", "6c", 0, 0, 0.2528], ["O", "18f", 0.0215, 0.2844, 0.7473]], "relaxed_in": "r²SCAN", "starting_structure": "a calculated one, made by putting other elements into a structure from the Materials Project or the Crystallography Open Database and relaxing it with the learned potential PET-OMat"}, "ground_state": {"method": "r²SCAN", "program": "dft", "energy_above_hull_meV_per_atom": 11, "magnetic_order": "none"}, "notes_on_the_results": {"notes": ["The remaining notes are on the crystal's structure and ground state.", "Without spin–orbit coupling, a wide gap in r²SCAN of an oxide of Bi is typically within about 10% of the measured edge of absorption."]}, "run_times": {"this_property": ["r²SCAN relaxation in a fixed cell for the elastic constants, 4 runs (10 atoms, 196 k-points): from 15 s (4 steps) to 35 s (5 steps) on 4 vCPUs, summing to 1.7 min."]}}